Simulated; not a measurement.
{"formula": "Te4O9", "space_group": "R-3", "property": "point defect", "of": {"defect": "C on O's site", "site": ["O", "18f", 0.0303, 0.7713, 0.5461]}, "method": {"name": "DD-RSH-CAM supercell at one k-point, with the atoms held where r²SCAN+rVV10 left them after a search in PBEsol, and corrected for its size", "program": "VASP 6.6.1, with our DFT code for the band gap and the permittivities, and pydefect 0.10.1 for the correction", "known_error": "Four deep acceptors' levels were 0.4 to 1.2 eV deeper than measured."}, "notes": ["Charges from +4 to −2 were calculated, in a supercell of 104 atoms whose images lie 11.8 Å apart. There, at one mean-value k-point, away from Γ, VASP relaxed 22 defect structures with PBEsol, and then, with r²SCAN+rVV10, the best at each charge that the defect held. A relaxation stops, often at its first step in the second functional, once it is predicted to gain under 4 meV more in the first or 8 meV in the second, and that gain is counted. One that runs out of steps may have up to 50 meV left. The size correction (after Kumagai and Oba) uses a static permittivity of 7 to 22 by axis. Of three sites it is on the one that is lowest at a charge of −2, by 0.35 and 0.42 eV in PBEsol. Its other charges were started only there, and on another site its levels may differ.", "VASP then ran DD-RSH-CAM on seven of the defect's structures and on the perfect cell, with the atoms held. Those are the states that were stable in r²SCAN or might become so, and the hybrid hasn't tested any other charge. The valence-band top is the perfect cell's highest level, moved by r²SCAN's step from its k-point to the true top, and the gap of 4.4 eV is DD-RSH-CAM's by our DFT code. These values leave out spin–orbit coupling, which hardly changes the ground state's gap. DD-RSH-CAM's share of exact exchange falls from 100% at short range to 22% at long range, which is the inverse of the crystal's electronic permittivity, and is half way between at 0.4 Å.", "Only the nearest neighbours are listed, so longer bonds may be left out.", "The remaining notes are on the crystal's structure and ground state.", "The gap in r²SCAN+rVV10 is typically 20 to 30% too narrow, by our tests."], "caution": "Some of these results are doubtful; see the notes after them.", "values": {"host_band_gap_eV": 4.45, "stable_charges": null, "transition_levels": [{"charges": "+4/+3", "above_valence_band_eV": 2.49, "below_conduction_band_eV": 1.96}, {"charges": "+3/+2", "above_valence_band_eV": 2.92, "below_conduction_band_eV": 1.53}, {"charges": "+2/+1", "above_valence_band_eV": 3.02, "below_conduction_band_eV": 1.43}, {"charges": "+1/0", "above_valence_band_eV": 3.11, "below_conduction_band_eV": 1.34}, {"charges": "0/-2", "above_valence_band_eV": null, "below_conduction_band_eV": null}]}, "structure": {"cell": {"a": 9.327, "c": 14.463}, "sites": [["Te", "6c", 0, 0, 0.1817], ["Te", "18f", 0.0214, 0.2847, 0.5808], ["O", "18f", 0.0187, 0.1736, 0.2593], ["O", "18f", 0.0303, 0.7713, 0.5461], ["O", "18f", 0.0328, 0.1795, 0.9004]], "relaxed_in": "r²SCAN+rVV10", "starting_structure": "a measured one from the Crystallography Open Database"}, "ground_state": {"method": "r²SCAN+rVV10", "program": "our DFT code", "energy_above_hull_meV_per_atom": 0, "magnetic_order": "none"}, "notes_on_the_results": {"notes": ["The study in r²SCAN has these doubts. At a charge of −2, but for the move of the conduction-band bottom to HSE06's, electrons are bound hardly more deeply than in the perfect crystal, if at all, and may lie on the host. So that charge isn't counted. Whether a charge more negative than 0 is stable isn't known, since that turns on an energy that this method can't give. The hybrid ran only on its structures, so a level beside a charge of −2 isn't settled here either.", "As the Fermi level rises through the gap, the defect's charge seems to go from +4 to +3, then +2, then +1, then 0, then −2. (+4/+3) lies 2.49 eV above the valence-band top and 1.96 eV below the conduction-band bottom. (+3/+2) lies 2.92 eV above the valence-band top and 1.53 eV below the conduction-band bottom. (+2/+1) lies 3.02 eV above the valence-band top and 1.43 eV below the conduction-band bottom. (+1/0) lies 3.11 eV above the valence-band top and 1.34 eV below the conduction-band bottom. (0/−2) isn't settled, and came out 3.69 eV above the valence-band top and 0.76 eV below the conduction-band bottom. It takes more than one electron at once (negative U), and there the charge −1 lies 0.36 eV higher.", "Counting from the valence-band top, the study from r²SCAN+rVV10's energies, in HSE06's gap of 3.6 eV, has (+4/+3) at 1.94 eV; (+3/+2) at 2.19 eV; (+2/+1) at 2.33 eV; (+1/0) at 2.40 eV; (0/−2) at 2.94 eV. That puts (+4/+3) 1.63 eV, (+3/+2) 1.38 eV, (+2/+1) 1.24 eV, (+1/0) 1.17 eV and (0/−2) 0.63 eV below HSE06's conduction-band bottom. Not all of that study's levels are settled.", "At a charge of −2, it has 1 O at 1.20 Å and 1 Te at 2.24 Å, where O had 2 Te at 1.90 to 2.12 Å, and lies 0.6 Å off the site, and one O atom has moved 1.7 Å towards the defect's site. At a charge of 0, it has 1 O at 1.20 Å and 1 Te at 2.27 Å, where O had 2 Te at 1.90 to 2.12 Å, and lies 0.5 Å off the site, and one O atom has moved 1.7 Å towards the defect's site. At a charge of +1, with one unpaired electron and 66% of the atoms' spin on one Te and three O, it has 2 O at 1.25 Å, where O had 2 Te at 1.90 to 2.12 Å, and lies 1.0 Å off the site, and one O atom has moved 1.8 Å towards the defect's site. At a charge of +2, it has 2 O at 1.22 to 1.30 Å, where O had 2 Te at 1.90 to 2.12 Å, and lies 1.3 Å off the site, and one O atom has moved 2.1 Å towards the defect's site. At a charge of +3, with one unpaired electron and 68% of the atoms' spin on one Te and three O, it has 2 O at 1.25 to 1.29 Å, where O had 2 Te at 1.90 to 2.12 Å, and lies 1.4 Å off the site, and one O atom has moved 1.7 Å off its site.", "At a charge of +3, DD-RSH-CAM leaves a force of 2.3 eV/Å, net of any in the perfect cell, on an atom, so that state might gain up to some tenths of an eV by relaxing.", "The charges +2 and +1 are stable by 0.05 eV at most, which is within this method's error, so they may not all be stable. In our tests on nine oxides of Zn, Cd or main-group metals, DD-RSH-CAM's gap was always wider than the measured one, by 0.7 eV on average. So this gap may be too wide, and levels may lie nearer one edge or both than is given."]}, "run_times": {"this_property": ["Our DFT code, r²SCAN DFPT permittivity and Born charges with their ground state (26 atoms, 50 k-points, 72-point k-mesh for the field's response in a reduced basis): 4.8 min on 16 vCPUs (AMD EPYC).", "Our DFT code, RPA@r²SCAN dielectric matrix at one q-point with its ground state (26 atoms, 4 k-points, 1,515 empty bands, 150 eV screening cutoff): 52 s on 16 vCPUs (AMD EPYC).", "Our DFT code, DD-RSH-CAM single point (26 atoms, 32 k-points): 78 s on 16 vCPUs (AMD EPYC).", "Our DFT code, DD-RSH-CAM's screened stand-in single point with band energies (26 atoms, 32 k-points, bands at 1 k-point): 82 s on 16 vCPUs (AMD EPYC).", "Our DFT code, r²SCAN single point (26 atoms, 32 k-points): 16 s on 4 vCPUs (Intel Xeon).", "Our DFT code, r²SCAN single point (26 atoms, 5×5×5 k-mesh): 8 s on 16 vCPUs (Intel Xeon).", "Our DFT code, r²SCAN single point with band energies, 3 runs (26 atoms, 32 k-points): from 12 s (bands at 15 k-points) to 16 s (bands at 48 k-points) on 16 vCPUs (AMD EPYC), summing to 43 s.", "Our DFT code, r²SCAN single point with band energies (26 atoms, 50 k-points, bands at 4 k-points): 10 s on 4 vCPUs (AMD EPYC).", "Our DFT code, HSE06 single point with band energies (26 atoms, 32 k-points, bands at 1 k-point): 55 s on 16 vCPUs (AMD EPYC).", "Our DFT code, r²SCAN DFPT Γ-point phonons, permittivity and Born charges with their ground state (26 atoms, 50 k-points, 72-point k-mesh for the field's response in a reduced basis): 12 min on 16 vCPUs (AMD EPYC).", "pydefect, finite-size charge corrections, 31 runs: 2 to 4 s each on 4 vCPUs, summing to 84 s.", "Its runs, timed or not, include those on the perfect crystal, and the semilocal search for the defect's structures."]}}